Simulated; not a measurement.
{"material": "amorphous Hf₀.₉Er₀.₁O₁.₉₅ on 4H-SiC", "family": "amorphous insulators on GaN and silicon carbide", "design": {"channel": "4H-SiC", "host": "Hf", "guest": "Er", "share": 0.1, "nitrogen": 0}, "what": "one periodic stack of amorphous Hf₀.₉Er₀.₁O₁.₉₅ and 4H-SiC(0001), with two interfaces", "formula": "Er4Hf31C120H24O80Si120", "method": "Quenched from the melt with the learned potential PET-MAD, and partly relaxed in r²SCAN (our DFT code) with the channel's inner planes held. The barriers use this stack's line-up, HSE06 edges for the channel, and dielectric-dependent PBE0 edges for the vibrating glass. The channel is two mirrored halves, whose backs are capped with hydrogen and face each other across a gap.", "check_against_measurements": {"summary": "Barriers for holes were compared with 18 photoemission values from three groups, mostly of simple oxides on GaN. A change of insulator within one group's values was 0.63 eV off, against 1.03 eV for predicting no change, but among the metal oxides alone it was hardly better than predicting no change. Barriers for electrons failed the same check (1.6 eV off, no better than no change), and oxynitrides, the interface's own dipole and the other properties are unchecked.", "properties": {"barrier for holes": {"bar": "missed, with an error in a change of 0.63 eV, where 0.5 was allowed and predicting no change gives 1.03", "least_change_taken_as_resolved": "0.65 eV"}}, "failed": {"barrier for electrons": "an error in a change of 1.63 eV, against a bar of 0.50 and 1.60 for predicting no change"}}, "known_limit": "Against 12 measured cases on GaN and SiC, ten of this method's conduction edges were within about 0.8 eV, as often high as low. MgO's was about 3 eV too low, and that of an oxide of Al and Ti 1.5 eV too high. So a change in the barrier for electrons between insulators was no better than predicting none. Where our DFT code holds a lanthanide's 4f shell in the core, it uses pslibrary's PAW files with an added f projector. That projector was set by agreement with VASP, so a repeat in VASP isn't wholly independent.", "caveats": ["The learned potential treated Er as Y. DFT has Er with its 4f shell in the core, so the edges leave out any 4f levels.", "By our own rule, a cell is partly crystallised if its cations' strongest Bragg peak is over half a perfect crystal's. Glassy ones have 0.15 to 0.4 of it, and some lie between.", "The hybrid's gaps of these glasses can miss those of real films by about 2 eV either way. Silica's is 9.9 eV against a measured 8.9 (Afanas'ev and Stesmans, 2000), and MgO's barriers on GaN are 2.3 eV for holes and 0.1 for electrons, against a measured 1.2 and 2.8 (Supardan and colleagues, 2019)."], "against_photoemission": "This very pair wasn't compared. In the check's HfO₂ on 4H-SiC, the insulator's conduction edge over the channel's valence edge is 0.23 eV above one group's measured value, and the barrier for holes is 0.57 eV above one group's measured value. This design may miss by another amount.", "quench_ps": 13.8, "partly_crystallised": false, "strongest_bragg_peak_of_the_cations": 0.229, "barriers_ev": {"electrons": 0.773, "holes": 2.167}, "r2scan_gap_at_one_k_point_ev": 2.769, "largest_force_left_ev_angstrom": 0.11, "structure_from_learned_potential": {"lattice_angstrom": [[9.228, 5.328, 0.0], [-9.228, 5.328, 0.0], [0.0, 0.0, 44.295]], "sites_fractional": [["Si", 0.9992, 0.5045, 0.6185], ["Si", 0.167, 0.8419, 0.6213], ["Si", 0.9951, 0.0039, 0.6203], ["Si", 0.165, 0.3409, 0.6204], ["Si", 0.3334, 0.6738, 0.62], ["Si", 0.3354, 0.1732, 0.6205], ["Si", 0.4964, 0.5014, 0.6184], ["Si", 0.6641, 0.8364, 0.6179], ["Si", 0.4973, 0.0044, 0.6183], ["Si", 0.6663, 0.3388, 0.6178], ["Si", 0.8316, 0.6703, 0.6195], ["Si", 0.8307, 0.1703, 0.6184], ["C", 0.1664, 0.6734, 0.6059], ["C", 0.3304, 0.0045, 0.605], ["C", 0.1653, 0.1712, 0.607], ["C", 0.3319, 0.5055, 0.6051], ["C", 0.4985, 0.837, 0.6046], ["C", 0.4989, 0.3369, 0.6042], ["C", 0.6652, 0.6691, 0.6048], ["C", 0.8312, 0.003, 0.6044], ["C", 0.6648, 0.1707, 0.6044], ["C", 0.8337, 0.5053, 0.6046], ["C", 0.9992, 0.8378, 0.6062], ["C", 0.9981, 0.3372, 0.6047], ["Si", 0.1668, 0.6683, 0.5625], ["Si", 0.3322, 0.0006, 0.5623], ["Si", 0.1664, 0.1674, 0.563], ["Si", 0.3329, 0.501, 0.5623], ["Si", 0.4994, 0.8335, 0.5619], ["Si", 0.4994, 0.3335, 0.5618], ["Si", 0.6665, 0.6669, 0.562], ["Si", 0.8332, 0.0004, 0.5619], ["Si", 0.6662, 0.1672, 0.5618], ["Si", 0.8335, 0.5011, 0.5618], ["Si", 0.0002, 0.8342, 0.5627], ["Si", 0.9998, 0.334, 0.562], ["C", 0.1667, 0.5, 0.5477], ["C", 0.3333, 0.8333, 0.5477], ["C", 0.1667, 1.0, 0.5477], ["C", 0.3333, 0.3333, 0.5477], ["C", 0.5, 0.6667, 0.5477], ["C", 0.5, 0.1667, 0.5477], ["C", 0.6667, 0.5, 0.5477], ["C", 0.8333, 0.8333, 0.5477], ["C", 0.6667, 1.0, 0.5477], ["C", 0.8333, 0.3333, 0.5477], ["C", 0.0, 0.6667, 0.5477], ["C", 0.0, 0.1667, 0.5477], ["Si", 0.1667, 0.5, 0.505], ["Si", 0.3333, 0.8333, 0.505], ["Si", 0.1667, 1.0, 0.505], ["Si", 0.3333, 0.3333, 0.505], ["Si", 0.5, 0.6667, 0.505], ["Si", 0.5, 0.1667, 0.505], ["Si", 0.6667, 0.5, 0.505], ["Si", 0.8333, 0.8333, 0.505], ["Si", 0.6667, 1.0, 0.505], ["Si", 0.8333, 0.3333, 0.505], ["Si", 0.0, 0.6667, 0.505], ["Si", 0.0, 0.1667, 0.505], ["C", 0.1667, 0.6667, 0.4907], ["C", 0.3333, 0.0, 0.4907], ["C", 0.1667, 0.1667, 0.4907], ["C", 0.3333, 0.5, 0.4907], ["C", 0.5, 0.8333, 0.4907], ["C", 0.5, 0.3333, 0.4907], ["C", 0.6667, 0.6667, 0.4907], ["C", 0.8333, 0.0, 0.4907], ["C", 0.6667, 0.1667, 0.4907], ["C", 0.8333, 0.5, 0.4907], ["C", 0.0, 0.8333, 0.4907], ["C", 0.0, 0.3333, 0.4907], ["Si", 0.1667, 0.6667, 0.4481], ["Si", 0.3333, 0.0, 0.4481], ["Si", 0.1667, 0.1667, 0.4481], ["Si", 0.3333, 0.5, 0.4481], ["Si", 0.5, 0.8333, 0.4481], ["Si", 0.5, 0.3333, 0.4481], ["Si", 0.6667, 0.6667, 0.4481], ["Si", 0.8333, 0.0, 0.4481], ["Si", 0.6667, 0.1667, 0.4481], ["Si", 0.8333, 0.5, 0.4481], ["Si", 0.0, 0.8333, 0.4481], ["Si", 0.0, 0.3333, 0.4481], ["C", 1.0, 0.5, 0.4341], ["C", 0.1667, 0.8333, 0.4341], ["C", 0.0, 0.0, 0.4341], ["C", 0.1667, 0.3333, 0.4341], ["C", 0.3333, 0.6667, 0.4341], ["C", 0.3333, 0.1667, 0.4341], ["C", 0.5, 0.5, 0.4341], ["C", 0.6667, 0.8333, 0.4341], ["C", 0.5, 1.0, 0.4341], ["C", 0.6667, 0.3333, 0.4341], ["C", 0.8333, 0.6667, 0.4341], ["C", 0.8333, 0.1667, 0.4341], ["Si", 1.0, 0.5, 0.3913], ["Si", 0.1667, 0.8333, 0.3913], ["Si", 0.0, 0.0, 0.3913], ["Si", 0.1667, 0.3333, 0.3913], ["Si", 0.3333, 0.6667, 0.3913], ["Si", 0.3333, 0.1667, 0.3913], ["Si", 0.5, 0.5, 0.3913], ["Si", 0.6667, 0.8333, 0.3913], ["Si", 0.5, 1.0, 0.3913], ["Si", 0.6667, 0.3333, 0.3913], ["Si", 0.8333, 0.6667, 0.3913], ["Si", 0.8333, 0.1667, 0.3913], ["C", 0.1667, 0.6667, 0.3771], ["C", 0.3333, 0.0, 0.3771], ["C", 0.1667, 0.1667, 0.3771], ["C", 0.3333, 0.5, 0.3771], ["C", 0.5, 0.8333, 0.3771], ["C", 0.5, 0.3333, 0.3771], ["C", 0.6667, 0.6667, 0.3771], ["C", 0.8333, 0.0, 0.3771], ["C", 0.6667, 0.1667, 0.3771], ["C", 0.8333, 0.5, 0.3771], ["C", 0.0, 0.8333, 0.3771], ["C", 0.0, 0.3333, 0.3771], ["H", 0.1667, 0.6667, 0.3529], ["H", 0.3333, 0.0, 0.3529], ["H", 0.1667, 0.1667, 0.3529], ["H", 0.3333, 0.5, 0.3529], ["H", 0.5, 0.8333, 0.3529], ["H", 0.5, 0.3333, 0.3529], ["H", 0.6667, 0.6667, 0.3529], ["H", 0.8333, 0.0, 0.3529], ["H", 0.6667, 0.1667, 0.3529], ["H", 0.8333, 0.5, 0.3529], ["H", 0.0, 0.8333, 0.3529], ["H", 0.0, 0.3333, 0.3529], ["Si", 0.9988, 0.4989, 0.0016], ["Si", 0.1626, 0.8363, 0.9988], ["Si", 0.9956, 0.0003, 0.0002], ["Si", 0.1664, 0.3368, 0.9988], ["Si", 0.3315, 0.667, 0.998], ["Si", 0.3429, 0.1674, 0.9983], ["Si", 0.4977, 0.4968, 0.9976], ["Si", 0.6646, 0.8328, 0.9998], ["Si", 0.4961, 0.9952, 0.0014], ["Si", 0.6689, 0.3343, 0.002], ["Si", 0.8345, 0.6662, 0.0012], ["Si", 0.8337, 0.1663, 0.0008], ["C", 0.1665, 0.669, 0.0129], ["C", 0.3313, 0.9986, 0.0141], ["C", 0.1699, 0.1683, 0.0114], ["C", 0.333, 0.502, 0.013], ["C", 0.497, 0.8298, 0.0142], ["C", 0.5017, 0.3343, 0.0143], ["C", 0.6654, 0.6652, 0.0128], ["C", 0.8307, 0.999, 0.0148], ["C", 0.6647, 0.1643, 0.0144], ["C", 0.8341, 0.5004, 0.0154], ["C", 0.9982, 0.835, 0.0146], ["C", 0.0005, 0.3334, 0.0147], ["Si", 0.1673, 0.6675, 0.0563], ["Si", 0.3326, 0.9999, 0.0567], ["Si", 0.1678, 0.1673, 0.0558], ["Si", 0.3334, 0.5007, 0.0561], ["Si", 0.499, 0.8321, 0.0568], ["Si", 0.4998, 0.3336, 0.0567], ["Si", 0.6661, 0.6662, 0.0562], ["Si", 0.8328, 0.9995, 0.057], ["Si", 0.6661, 0.166, 0.0571], ["Si", 0.8334, 0.5002, 0.0575], ["Si", 0.9998, 0.8338, 0.057], ["Si", 0.0005, 0.3333, 0.0571], ["C", 0.1667, 0.5, 0.0709], ["C", 0.3333, 0.8333, 0.0709], ["C", 0.1667, 1.0, 0.0709], ["C", 0.3333, 0.3333, 0.0709], ["C", 0.5, 0.6667, 0.0709], ["C", 0.5, 0.1667, 0.0709], ["C", 0.6667, 0.5, 0.0709], ["C", 0.8333, 0.8333, 0.0709], ["C", 0.6667, 1.0, 0.0709], ["C", 0.8333, 0.3333, 0.0709], ["C", 0.0, 0.6667, 0.0709], ["C", 0.0, 0.1667, 0.0709], ["Si", 0.1667, 0.5, 0.1137], ["Si", 0.3333, 0.8333, 0.1137], ["Si", 0.1667, 1.0, 0.1137], ["Si", 0.3333, 0.3333, 0.1137], ["Si", 0.5, 0.6667, 0.1137], ["Si", 0.5, 0.1667, 0.1137], ["Si", 0.6667, 0.5, 0.1137], ["Si", 0.8333, 0.8333, 0.1137], ["Si", 0.6667, 1.0, 0.1137], ["Si", 0.8333, 0.3333, 0.1137], ["Si", 0.0, 0.6667, 0.1137], ["Si", 0.0, 0.1667, 0.1137], ["C", 0.1667, 0.6667, 0.1279], ["C", 0.3333, 0.0, 0.1279], ["C", 0.1667, 0.1667, 0.1279], ["C", 0.3333, 0.5, 0.1279], ["C", 0.5, 0.8333, 0.1279], ["C", 0.5, 0.3333, 0.1279], ["C", 0.6667, 0.6667, 0.1279], ["C", 0.8333, 0.0, 0.1279], ["C", 0.6667, 0.1667, 0.1279], ["C", 0.8333, 0.5, 0.1279], ["C", 0.0, 0.8333, 0.1279], ["C", 0.0, 0.3333, 0.1279], ["Si", 0.1667, 0.6667, 0.1705], ["Si", 0.3333, 0.0, 0.1705], ["Si", 0.1667, 0.1667, 0.1705], ["Si", 0.3333, 0.5, 0.1705], ["Si", 0.5, 0.8333, 0.1705], ["Si", 0.5, 0.3333, 0.1705], ["Si", 0.6667, 0.6667, 0.1705], ["Si", 0.8333, 0.0, 0.1705], ["Si", 0.6667, 0.1667, 0.1705], ["Si", 0.8333, 0.5, 0.1705], ["Si", 0.0, 0.8333, 0.1705], ["Si", 0.0, 0.3333, 0.1705], ["C", 1.0, 0.5, 0.1846], ["C", 0.1667, 0.8333, 0.1846], ["C", 0.0, 0.0, 0.1846], ["C", 0.1667, 0.3333, 0.1846], ["C", 0.3333, 0.6667, 0.1846], ["C", 0.3333, 0.1667, 0.1846], ["C", 0.5, 0.5, 0.1846], ["C", 0.6667, 0.8333, 0.1846], ["C", 0.5, 1.0, 0.1846], ["C", 0.6667, 0.3333, 0.1846], ["C", 0.8333, 0.6667, 0.1846], ["C", 0.8333, 0.1667, 0.1846], ["Si", 1.0, 0.5, 0.2274], ["Si", 0.1667, 0.8333, 0.2274], ["Si", 0.0, 0.0, 0.2274], ["Si", 0.1667, 0.3333, 0.2274], ["Si", 0.3333, 0.6667, 0.2274], ["Si", 0.3333, 0.1667, 0.2274], ["Si", 0.5, 0.5, 0.2274], ["Si", 0.6667, 0.8333, 0.2274], ["Si", 0.5, 1.0, 0.2274], ["Si", 0.6667, 0.3333, 0.2274], ["Si", 0.8333, 0.6667, 0.2274], ["Si", 0.8333, 0.1667, 0.2274], ["C", 0.1667, 0.6667, 0.2416], ["C", 0.3333, 0.0, 0.2416], ["C", 0.1667, 0.1667, 0.2416], ["C", 0.3333, 0.5, 0.2416], ["C", 0.5, 0.8333, 0.2416], ["C", 0.5, 0.3333, 0.2416], ["C", 0.6667, 0.6667, 0.2416], ["C", 0.8333, 0.0, 0.2416], ["C", 0.6667, 0.1667, 0.2416], ["C", 0.8333, 0.5, 0.2416], ["C", 0.0, 0.8333, 0.2416], ["C", 0.0, 0.3333, 0.2416], ["H", 0.1667, 0.6667, 0.2658], ["H", 0.3333, 0.0, 0.2658], ["H", 0.1667, 0.1667, 0.2658], ["H", 0.3333, 0.5, 0.2658], ["H", 0.5, 0.8333, 0.2658], ["H", 0.5, 0.3333, 0.2658], ["H", 0.6667, 0.6667, 0.2658], ["H", 0.8333, 0.0, 0.2658], ["H", 0.6667, 0.1667, 0.2658], ["H", 0.8333, 0.5, 0.2658], ["H", 0.0, 0.8333, 0.2658], ["H", 0.0, 0.3333, 0.2658], ["O", 0.857, 0.9051, 0.909], ["Hf", 0.3785, 0.9818, 0.8022], ["Hf", 0.7828, 0.0153, 0.6862], ["O", 0.0366, 0.5834, 0.9089], ["Hf", 0.036, 0.0319, 0.8733], ["O", 0.842, 0.6618, 0.9087], ["O", 0.3784, 0.172, 0.9617], ["O", 0.1948, 0.8987, 0.7204], ["O", 0.6626, 0.5014, 0.702], ["O", 0.2208, 0.7946, 0.7795], ["O", 0.9698, 0.3197, 0.9112], ["O", 0.7136, 0.9667, 0.7714], ["O", 0.966, 0.7929, 0.7618], ["O", 0.4605, 0.3841, 0.8864], ["O", 0.3573, 0.188, 0.6571], ["Hf", 0.3546, 0.4587, 0.8613], ["O", 0.1721, 0.8584, 0.6597], ["O", 0.2089, 0.2612, 0.7683], ["Hf", 0.5624, 0.1635, 0.9353], ["O", 0.8677, 0.2146, 0.8207], ["O", 0.0975, 0.0667, 0.7161], ["O", 0.6603, 0.0469, 0.9192], ["O", 0.5499, 0.6367, 0.8462], ["Hf", 0.9908, 0.8473, 0.9353], ["Hf", 0.6372, 0.6567, 0.6831], ["O", 0.2198, 0.4298, 0.7195], ["O", 0.3018, 0.5413, 0.7812], ["Hf", 0.849, 0.3969, 0.8056], ["Hf", 0.5155, 0.8387, 0.9329], ["Hf", 0.2207, 0.6334, 0.806], ["O", 0.2234, 0.0398, 0.7894], ["O", 0.7813, 0.7898, 0.8031], ["Er", 0.022, 0.3263, 0.7479], ["O", 0.4147, 0.3753, 0.8243], ["O", 0.1707, 0.8267, 0.8375], ["Hf", 0.844, 0.5018, 0.9338], ["O", 0.8497, 0.6616, 0.9638], ["Hf", 0.6569, 0.1298, 0.7384], ["O", 0.4827, 0.4779, 0.9616], ["Hf", 0.4805, 0.7945, 0.858], ["O", 0.328, 0.6727, 0.9593], ["Hf", 0.968, 0.3138, 0.862], ["O", 0.5812, 0.5557, 0.7723], ["O", 0.8421, 0.168, 0.9646], ["O", 0.4316, 0.8342, 0.8161], ["Hf", 0.5937, 0.315, 0.8645], ["O", 0.8132, 0.8461, 0.7048], ["Hf", 0.5117, 0.2868, 0.6891], ["O", 0.496, 0.0876, 0.7688], ["Hf", 0.0013, 0.837, 0.8048], ["O", 0.6855, 0.3382, 0.9647], ["O", 0.6615, 0.8315, 0.6556], ["Hf", 0.7935, 0.9986, 0.8125], ["O", 0.9168, 0.8241, 0.8553], ["O", 0.6991, 0.2904, 0.7089], ["O", 0.7117, 0.5441, 0.861], ["O", 0.6478, 0.3636, 0.8157], ["Er", 0.3327, 0.3121, 0.9293], ["O", 0.8562, 0.1451, 0.7216], ["O", 0.165, 0.3517, 0.9616], ["O", 0.488, 0.9845, 0.964], ["Hf", 0.262, 0.1044, 0.7405], ["Hf", 0.368, 0.8994, 0.6907], ["O", 0.5288, 0.6484, 0.7209], ["Hf", 0.0256, 0.8871, 0.6907], ["O", 0.9934, 0.4949, 0.9643], ["O", 0.9484, 0.6818, 0.7083], ["O", 0.4967, 0.5012, 0.6556], ["O", 0.6741, 0.3519, 0.6548], ["Hf", 0.3886, 0.4767, 0.7477], ["O", 0.5857, 0.9576, 0.7067], ["Hf", 0.0888, 0.6899, 0.7408], ["O", 0.4299, 0.1389, 0.9018], ["Hf", 0.301, 0.973, 0.8734], ["O", 0.0368, 0.525, 0.7753], ["O", 0.8251, 0.1622, 0.6551], ["O", 0.8269, 0.668, 0.6572], ["O", 0.6899, 0.3435, 0.9087], ["O", 0.6506, 0.8343, 0.9629], ["Er", 0.733, 0.7796, 0.7532], ["O", 0.2972, 0.6096, 0.8497], ["O", 0.0418, 0.503, 0.8335], ["O", 0.9991, 0.5079, 0.6563], ["Hf", 0.8399, 0.4848, 0.6878], ["O", 0.8017, 0.2797, 0.7674], ["Hf", 0.1744, 0.5188, 0.6847], ["O", 0.1054, 0.1433, 0.9135], ["O", 0.6928, 0.9043, 0.8506], ["O", 0.164, 0.3661, 0.6566], ["O", 0.2565, 0.7056, 0.7132], ["O", 0.8081, 0.3628, 0.8588], ["Hf", 0.725, 0.7298, 0.8794], ["O", 0.2276, 0.1046, 0.8532], ["O", 0.1161, 0.9016, 0.8978], ["O", 0.8801, 0.6147, 0.8131], ["Hf", 0.6472, 0.5563, 0.8144], ["O", 0.0017, 0.0387, 0.8172], ["O", 0.3897, 0.8556, 0.8919], ["Hf", 0.1442, 0.4953, 0.9315], ["O", 0.2703, 0.4654, 0.9037], ["O", 0.469, 0.0953, 0.843], ["Er", 0.9652, 0.6369, 0.8637], ["O", 0.999, 0.4762, 0.7147], ["O", 0.9735, 0.9911, 0.9631], ["Hf", 0.8959, 0.1103, 0.9257], ["O", 0.3278, 0.6836, 0.6576], ["O", 0.9759, 0.9947, 0.6575], ["O", 0.403, 0.309, 0.7263], ["O", 0.1519, 0.3083, 0.8453], ["O", 0.4332, 0.0956, 0.7119], ["O", 0.4868, 0.9992, 0.6546], ["Hf", 0.2179, 0.2125, 0.8119], ["O", 0.1452, 0.846, 0.9623], ["O", 0.9027, 0.1144, 0.8756], ["O", 0.5516, 0.7325, 0.8999]]}, "structure_after_r2scan": {"lattice_angstrom": [[9.228, 5.328, 0.0], [-9.228, 5.328, 0.0], [0.0, 0.0, 44.295]], "sites_fractional": [["Si", 0.0003, 0.5014, 0.6184], ["Si", 0.1683, 0.8387, 0.6206], ["Si", 0.9964, 0.0007, 0.6201], ["Si", 0.1662, 0.3377, 0.6198], ["Si", 0.3339, 0.6707, 0.6197], ["Si", 0.3373, 0.171, 0.6203], ["Si", 0.4978, 0.5, 0.618], ["Si", 0.6653, 0.8332, 0.618], ["Si", 0.4983, 0.0016, 0.6183], ["Si", 0.6676, 0.3358, 0.6177], ["Si", 0.8335, 0.6683, 0.6193], ["Si", 0.8316, 0.1667, 0.6183], ["C", 0.1669, 0.6705, 0.6057], ["C", 0.3321, 0.0025, 0.6049], ["C", 0.1665, 0.1685, 0.6069], ["C", 0.3328, 0.5032, 0.6048], ["C", 0.4997, 0.8347, 0.6048], ["C", 0.5006, 0.3354, 0.6043], ["C", 0.6667, 0.6671, 0.6046], ["C", 0.8322, 0.0003, 0.6044], ["C", 0.6658, 0.168, 0.6045], ["C", 0.8349, 0.5029, 0.6047], ["C", 0.0005, 0.8357, 0.6059], ["C", 0.9988, 0.3343, 0.6047], ["Si", 0.1668, 0.6676, 0.5624], ["Si", 0.3326, 0.0003, 0.5623], ["Si", 0.1666, 0.1668, 0.5629], ["Si", 0.333, 0.5006, 0.5621], ["Si", 0.4997, 0.8331, 0.562], ["Si", 0.4998, 0.3333, 0.5619], ["Si", 0.6668, 0.6666, 0.5619], ["Si", 0.8333, 0.9999, 0.5619], ["Si", 0.6663, 0.1667, 0.5619], ["Si", 0.8337, 0.5006, 0.5619], ["Si", 0.0004, 0.8338, 0.5625], ["Si", 0.9997, 0.3333, 0.562], ["C", 0.1667, 0.5, 0.5477], ["C", 0.3333, 0.8333, 0.5477], ["C", 0.1667, 1.0, 0.5477], ["C", 0.3333, 0.3333, 0.5477], ["C", 0.5, 0.6667, 0.5477], ["C", 0.5, 0.1667, 0.5477], ["C", 0.6667, 0.5, 0.5477], ["C", 0.8333, 0.8333, 0.5477], ["C", 0.6667, 1.0, 0.5477], ["C", 0.8333, 0.3333, 0.5477], ["C", 0.0, 0.6667, 0.5477], ["C", 0.0, 0.1667, 0.5477], ["Si", 0.1667, 0.5, 0.505], ["Si", 0.3333, 0.8333, 0.505], ["Si", 0.1667, 1.0, 0.505], ["Si", 0.3333, 0.3333, 0.505], ["Si", 0.5, 0.6667, 0.505], ["Si", 0.5, 0.1667, 0.505], ["Si", 0.6667, 0.5, 0.505], ["Si", 0.8333, 0.8333, 0.505], ["Si", 0.6667, 1.0, 0.505], ["Si", 0.8333, 0.3333, 0.505], ["Si", 0.0, 0.6667, 0.505], ["Si", 0.0, 0.1667, 0.505], ["C", 0.1667, 0.6667, 0.4907], ["C", 0.3333, 0.0, 0.4907], ["C", 0.1667, 0.1667, 0.4907], ["C", 0.3333, 0.5, 0.4907], ["C", 0.5, 0.8333, 0.4907], ["C", 0.5, 0.3333, 0.4907], ["C", 0.6667, 0.6667, 0.4907], ["C", 0.8333, 0.0, 0.4907], ["C", 0.6667, 0.1667, 0.4907], ["C", 0.8333, 0.5, 0.4907], ["C", 0.0, 0.8333, 0.4907], ["C", 0.0, 0.3333, 0.4907], ["Si", 0.1667, 0.6667, 0.4481], ["Si", 0.3333, 0.0, 0.4481], ["Si", 0.1667, 0.1667, 0.4481], ["Si", 0.3333, 0.5, 0.4481], ["Si", 0.5, 0.8333, 0.4481], ["Si", 0.5, 0.3333, 0.4481], ["Si", 0.6667, 0.6667, 0.4481], ["Si", 0.8333, 0.0, 0.4481], ["Si", 0.6667, 0.1667, 0.4481], ["Si", 0.8333, 0.5, 0.4481], ["Si", 0.0, 0.8333, 0.4481], ["Si", 0.0, 0.3333, 0.4481], ["C", 1.0, 0.5, 0.4341], ["C", 0.1667, 0.8333, 0.4341], ["C", 0.0, 0.0, 0.4341], ["C", 0.1667, 0.3333, 0.4341], ["C", 0.3333, 0.6667, 0.4341], ["C", 0.3333, 0.1667, 0.4341], ["C", 0.5, 0.5, 0.4341], ["C", 0.6667, 0.8333, 0.4341], ["C", 0.5, 1.0, 0.4341], ["C", 0.6667, 0.3333, 0.4341], ["C", 0.8333, 0.6667, 0.4341], ["C", 0.8333, 0.1667, 0.4341], ["Si", 1.0, 0.5, 0.3913], ["Si", 0.1667, 0.8333, 0.3913], ["Si", 0.0, 0.0, 0.3913], ["Si", 0.1667, 0.3333, 0.3913], ["Si", 0.3333, 0.6667, 0.3913], ["Si", 0.3333, 0.1667, 0.3913], ["Si", 0.5, 0.5, 0.3913], ["Si", 0.6667, 0.8333, 0.3913], ["Si", 0.5, 1.0, 0.3913], ["Si", 0.6667, 0.3333, 0.3913], ["Si", 0.8333, 0.6667, 0.3913], ["Si", 0.8333, 0.1667, 0.3913], ["C", 0.1667, 0.6667, 0.3771], ["C", 0.3333, 0.0, 0.3771], ["C", 0.1667, 0.1667, 0.3771], ["C", 0.3333, 0.5, 0.3771], ["C", 0.5, 0.8333, 0.3771], ["C", 0.5, 0.3333, 0.3771], ["C", 0.6667, 0.6667, 0.3771], ["C", 0.8333, 0.0, 0.3771], ["C", 0.6667, 0.1667, 0.3771], ["C", 0.8333, 0.5, 0.3771], ["C", 0.0, 0.8333, 0.3771], ["C", 0.0, 0.3333, 0.3771], ["H", 0.1667, 0.6667, 0.3529], ["H", 0.3333, 0.0, 0.3529], ["H", 0.1667, 0.1667, 0.3529], ["H", 0.3333, 0.5, 0.3529], ["H", 0.5, 0.8333, 0.3529], ["H", 0.5, 0.3333, 0.3529], ["H", 0.6667, 0.6667, 0.3529], ["H", 0.8333, 0.0, 0.3529], ["H", 0.6667, 0.1667, 0.3529], ["H", 0.8333, 0.5, 0.3529], ["H", 0.0, 0.8333, 0.3529], ["H", 0.0, 0.3333, 0.3529], ["Si", 0.9997, 0.4962, 0.0013], ["Si", 0.1641, 0.8335, 0.999], ["Si", 0.9963, 0.9979, 0.9999], ["Si", 0.167, 0.3329, 0.9989], ["Si", 0.3319, 0.6638, 0.998], ["Si", 0.3437, 0.1645, 0.998], ["Si", 0.498, 0.4946, 0.9975], ["Si", 0.6661, 0.8305, 0.9995], ["Si", 0.4965, 0.992, 0.0009], ["Si", 0.6689, 0.332, 0.0017], ["Si", 0.8351, 0.6639, 0.0008], ["Si", 0.8337, 0.1637, 0.0002], ["C", 0.167, 0.6664, 0.0129], ["C", 0.3326, 0.9962, 0.0139], ["C", 0.1704, 0.1653, 0.0114], ["C", 0.3332, 0.4991, 0.013], ["C", 0.4981, 0.8275, 0.0139], ["C", 0.5022, 0.3323, 0.0141], ["C", 0.6662, 0.6631, 0.0126], ["C", 0.8316, 0.9974, 0.0145], ["C", 0.6649, 0.1621, 0.014], ["C", 0.8348, 0.4982, 0.015], ["C", 0.9989, 0.8329, 0.0144], ["C", 0.0006, 0.3305, 0.0144], ["Si", 0.1673, 0.6669, 0.0563], ["Si", 0.3329, 0.9995, 0.0566], ["Si", 0.1679, 0.1666, 0.0558], ["Si", 0.3334, 0.5002, 0.056], ["Si", 0.4992, 0.8316, 0.0567], ["Si", 0.5, 0.3331, 0.0566], ["Si", 0.6663, 0.6658, 0.0561], ["Si", 0.8328, 0.9992, 0.0569], ["Si", 0.6661, 0.1655, 0.0568], ["Si", 0.8334, 0.4998, 0.0573], ["Si", 0.9997, 0.8334, 0.0568], ["Si", 0.0004, 0.3328, 0.0569], ["C", 0.1667, 0.5, 0.0709], ["C", 0.3333, 0.8333, 0.0709], ["C", 0.1667, 1.0, 0.0709], ["C", 0.3333, 0.3333, 0.0709], ["C", 0.5, 0.6667, 0.0709], ["C", 0.5, 0.1667, 0.0709], ["C", 0.6667, 0.5, 0.0709], ["C", 0.8333, 0.8333, 0.0709], ["C", 0.6667, 1.0, 0.0709], ["C", 0.8333, 0.3333, 0.0709], ["C", 0.0, 0.6667, 0.0709], ["C", 0.0, 0.1667, 0.0709], ["Si", 0.1667, 0.5, 0.1137], ["Si", 0.3333, 0.8333, 0.1137], ["Si", 0.1667, 1.0, 0.1137], ["Si", 0.3333, 0.3333, 0.1137], ["Si", 0.5, 0.6667, 0.1137], ["Si", 0.5, 0.1667, 0.1137], ["Si", 0.6667, 0.5, 0.1137], ["Si", 0.8333, 0.8333, 0.1137], ["Si", 0.6667, 1.0, 0.1137], ["Si", 0.8333, 0.3333, 0.1137], ["Si", 0.0, 0.6667, 0.1137], ["Si", 0.0, 0.1667, 0.1137], ["C", 0.1667, 0.6667, 0.1279], ["C", 0.3333, 0.0, 0.1279], ["C", 0.1667, 0.1667, 0.1279], ["C", 0.3333, 0.5, 0.1279], ["C", 0.5, 0.8333, 0.1279], ["C", 0.5, 0.3333, 0.1279], ["C", 0.6667, 0.6667, 0.1279], ["C", 0.8333, 0.0, 0.1279], ["C", 0.6667, 0.1667, 0.1279], ["C", 0.8333, 0.5, 0.1279], ["C", 0.0, 0.8333, 0.1279], ["C", 0.0, 0.3333, 0.1279], ["Si", 0.1667, 0.6667, 0.1705], ["Si", 0.3333, 0.0, 0.1705], ["Si", 0.1667, 0.1667, 0.1705], ["Si", 0.3333, 0.5, 0.1705], ["Si", 0.5, 0.8333, 0.1705], ["Si", 0.5, 0.3333, 0.1705], ["Si", 0.6667, 0.6667, 0.1705], ["Si", 0.8333, 0.0, 0.1705], ["Si", 0.6667, 0.1667, 0.1705], ["Si", 0.8333, 0.5, 0.1705], ["Si", 0.0, 0.8333, 0.1705], ["Si", 0.0, 0.3333, 0.1705], ["C", 1.0, 0.5, 0.1846], ["C", 0.1667, 0.8333, 0.1846], ["C", 0.0, 0.0, 0.1846], ["C", 0.1667, 0.3333, 0.1846], ["C", 0.3333, 0.6667, 0.1846], ["C", 0.3333, 0.1667, 0.1846], ["C", 0.5, 0.5, 0.1846], ["C", 0.6667, 0.8333, 0.1846], ["C", 0.5, 1.0, 0.1846], ["C", 0.6667, 0.3333, 0.1846], ["C", 0.8333, 0.6667, 0.1846], ["C", 0.8333, 0.1667, 0.1846], ["Si", 1.0, 0.5, 0.2274], ["Si", 0.1667, 0.8333, 0.2274], ["Si", 0.0, 0.0, 0.2274], ["Si", 0.1667, 0.3333, 0.2274], ["Si", 0.3333, 0.6667, 0.2274], ["Si", 0.3333, 0.1667, 0.2274], ["Si", 0.5, 0.5, 0.2274], ["Si", 0.6667, 0.8333, 0.2274], ["Si", 0.5, 1.0, 0.2274], ["Si", 0.6667, 0.3333, 0.2274], ["Si", 0.8333, 0.6667, 0.2274], ["Si", 0.8333, 0.1667, 0.2274], ["C", 0.1667, 0.6667, 0.2416], ["C", 0.3333, 0.0, 0.2416], ["C", 0.1667, 0.1667, 0.2416], ["C", 0.3333, 0.5, 0.2416], ["C", 0.5, 0.8333, 0.2416], ["C", 0.5, 0.3333, 0.2416], ["C", 0.6667, 0.6667, 0.2416], ["C", 0.8333, 0.0, 0.2416], ["C", 0.6667, 0.1667, 0.2416], ["C", 0.8333, 0.5, 0.2416], ["C", 0.0, 0.8333, 0.2416], ["C", 0.0, 0.3333, 0.2416], ["H", 0.1667, 0.6667, 0.2658], ["H", 0.3333, 0.0, 0.2658], ["H", 0.1667, 0.1667, 0.2658], ["H", 0.3333, 0.5, 0.2658], ["H", 0.5, 0.8333, 0.2658], ["H", 0.5, 0.3333, 0.2658], ["H", 0.6667, 0.6667, 0.2658], ["H", 0.8333, 0.0, 0.2658], ["H", 0.6667, 0.1667, 0.2658], ["H", 0.8333, 0.5, 0.2658], ["H", 0.0, 0.8333, 0.2658], ["H", 0.0, 0.3333, 0.2658], ["O", 0.8629, 0.8941, 0.9088], ["Hf", 0.3864, 0.9662, 0.8016], ["Hf", 0.7971, 0.0077, 0.6853], ["O", 0.0353, 0.5647, 0.9077], ["Hf", 0.0445, 0.0237, 0.8737], ["O", 0.8511, 0.6534, 0.9082], ["O", 0.379, 0.1683, 0.9613], ["O", 0.1936, 0.8829, 0.7201], ["O", 0.6646, 0.4879, 0.7011], ["O", 0.2254, 0.7795, 0.7793], ["O", 0.979, 0.3044, 0.9112], ["O", 0.7263, 0.9501, 0.7699], ["O", 0.9698, 0.7756, 0.7623], ["O", 0.4612, 0.3644, 0.8876], ["O", 0.3608, 0.1848, 0.6569], ["Hf", 0.3584, 0.4392, 0.862], ["O", 0.1719, 0.8505, 0.6587], ["O", 0.2071, 0.2448, 0.7679], ["Hf", 0.5711, 0.1556, 0.9352], ["O", 0.8771, 0.198, 0.8202], ["O", 0.0993, 0.0538, 0.7145], ["O", 0.6626, 0.0341, 0.9184], ["O", 0.5553, 0.6191, 0.847], ["Hf", 0.9971, 0.8425, 0.9355], ["Hf", 0.6427, 0.648, 0.683], ["O", 0.2277, 0.4222, 0.7192], ["O", 0.3048, 0.5249, 0.7813], ["Hf", 0.8536, 0.3784, 0.8059], ["Hf", 0.5164, 0.8266, 0.9327], ["Hf", 0.2238, 0.6174, 0.8063], ["O", 0.2366, 0.0299, 0.7884], ["O", 0.7852, 0.771, 0.8029], ["Er", 0.0313, 0.3155, 0.7478], ["O", 0.4185, 0.3591, 0.8245], ["O", 0.1691, 0.8017, 0.8377], ["Hf", 0.8466, 0.4952, 0.9342], ["O", 0.8527, 0.6589, 0.9635], ["Hf", 0.6704, 0.1145, 0.7382], ["O", 0.4831, 0.4763, 0.9614], ["Hf", 0.4842, 0.7754, 0.8578], ["O", 0.3287, 0.6655, 0.9592], ["Hf", 0.9714, 0.2965, 0.8625], ["O", 0.5872, 0.5402, 0.7724], ["O", 0.8386, 0.1632, 0.9637], ["O", 0.4334, 0.8147, 0.816], ["Hf", 0.5976, 0.2969, 0.865], ["O", 0.8177, 0.833, 0.7052], ["Hf", 0.5136, 0.2718, 0.6893], ["O", 0.5093, 0.0621, 0.7686], ["Hf", 0.0063, 0.8191, 0.8057], ["O", 0.6862, 0.3352, 0.9643], ["O", 0.6656, 0.8255, 0.6556], ["Hf", 0.8005, 0.9816, 0.8116], ["O", 0.9223, 0.8106, 0.8551], ["O", 0.7005, 0.2741, 0.7092], ["O", 0.7158, 0.5265, 0.8614], ["O", 0.651, 0.3456, 0.8153], ["Er", 0.3349, 0.3077, 0.9307], ["O", 0.8686, 0.1375, 0.7209], ["O", 0.1666, 0.3429, 0.9614], ["O", 0.49, 0.9776, 0.9635], ["Hf", 0.2594, 0.0894, 0.7396], ["Hf", 0.3744, 0.8881, 0.6907], ["O", 0.5371, 0.6374, 0.7217], ["Hf", 0.0265, 0.87, 0.6898], ["O", 0.9969, 0.4903, 0.9639], ["O", 0.9504, 0.6657, 0.7082], ["O", 0.499, 0.5028, 0.655], ["O", 0.6767, 0.3446, 0.6548], ["Hf", 0.3949, 0.4649, 0.7475], ["O", 0.5939, 0.9479, 0.7056], ["Hf", 0.0925, 0.676, 0.7409], ["O", 0.4428, 0.1218, 0.9005], ["Hf", 0.3041, 0.9546, 0.8733], ["O", 0.042, 0.5095, 0.7753], ["O", 0.8265, 0.1549, 0.6551], ["O", 0.832, 0.6672, 0.657], ["O", 0.7, 0.3343, 0.9084], ["O", 0.656, 0.8313, 0.9625], ["Er", 0.7404, 0.7609, 0.7532], ["O", 0.3029, 0.5884, 0.8489], ["O", 0.0457, 0.485, 0.8339], ["O", 0.0012, 0.5015, 0.6563], ["Hf", 0.8415, 0.4679, 0.6882], ["O", 0.8121, 0.2652, 0.7673], ["Hf", 0.1772, 0.5088, 0.6845], ["O", 0.1132, 0.1325, 0.9135], ["O", 0.6953, 0.8875, 0.8491], ["O", 0.1664, 0.3595, 0.6561], ["O", 0.2599, 0.6939, 0.7132], ["O", 0.8091, 0.3414, 0.8578], ["Hf", 0.7321, 0.7171, 0.8795], ["O", 0.2296, 0.0805, 0.8515], ["O", 0.122, 0.8917, 0.8978], ["O", 0.8831, 0.5962, 0.8134], ["Hf", 0.6513, 0.5392, 0.8145], ["O", 0.0072, 0.0217, 0.815], ["O", 0.3903, 0.835, 0.8914], ["Hf", 0.1474, 0.4855, 0.9315], ["O", 0.2769, 0.4571, 0.9041], ["O", 0.4727, 0.0765, 0.8424], ["Er", 0.9645, 0.6178, 0.8636], ["O", 0.0024, 0.4604, 0.7148], ["O", 0.9753, 0.9876, 0.9627], ["Hf", 0.8965, 0.0961, 0.9263], ["O", 0.3279, 0.678, 0.6573], ["O", 0.9758, 0.9869, 0.6574], ["O", 0.405, 0.2959, 0.7264], ["O", 0.1537, 0.2807, 0.8473], ["O", 0.4297, 0.0807, 0.7117], ["O", 0.4874, 0.9959, 0.6547], ["Hf", 0.2227, 0.1953, 0.8114], ["O", 0.149, 0.8414, 0.9624], ["O", 0.9024, 0.0964, 0.8757], ["O", 0.5612, 0.7247, 0.9]]}, "definitions": "The barrier for holes is the channel's valence edge less the insulator's, and that for electrons is the insulator's conduction edge less the channel's. By our own rule, the glass's valence edge passes over one filled level for every 20 anions, which in oxides usually puts it 0.2 to 0.7 eV under the highest, and with nitrogen can put it further. Its conduction edge passes over up to as many empty levels that are spread over fewer than ten atoms.", "run_times": ["r²SCAN and HSE06 on the channel's crystal in our DFT code (8 atoms): 8 s on 16 vCPUs (Intel Xeon).", "melt, quench and vibrations of the glass with PET-MAD, 6 runs (103 atoms): 1,896 to 2,025 s each on 4 vCPUs (AMD EPYC).", "r²SCAN relaxation of the glass in our DFT code, 6 runs (103 atoms): 362 to 1,810 s each on 16 vCPUs (Intel Xeon).", "levels of the glass in our DFT code, once with HSE06 and twice with dielectric-dependent PBE0, 6 runs (103 atoms): 726 to 2,652 s each on 16 vCPUs (Intel Xeon).", "melt and quench of the insulator on the channel with PET-MAD, 10 runs (283 atoms): 1,172 to 6,024 s each on 16 vCPUs (AMD EPYC).", "r²SCAN relaxation of the stack in our DFT code, 10 runs (379 atoms): 247 to 1,017 s each on 16 vCPUs (Intel Xeon)."]}